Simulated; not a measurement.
{"fragment": "(CH3)3CNH2", "formula": "C4H11N", "covered_by": "PF3*, 4 in the cell, or 3.6 a nm²", "face": "Mo(110)", "about": "Part of a network of reactions for the thermal atomic layer deposition of Mo on itself. The slab was cut from the crystal at rev-vdW-DF2's lattice (a = 3.149 Å), and is 6.7 Å thick, with its lowest 50% of atoms held. In rev-vdW-DF2's tests of this slab with Cl, CO and an adatom, a finer k-mesh than the energies' moved an energy of adsorption by up to 0.03 eV (1.5%), a wider cell (where the site was the same) by 0.02 eV (0.8%), and more held layers by 0.02 eV (0.9%), where the percentages are of those energies' mean size. ", "method": "Plane-wave PAW DFT in our DFT code. rev-vdW-DF2 made the structures and vibrations, from starts that learned potentials proposed, and r²SCAN+rVV10, optB88-vdW and RPBE are single points on those structures. optB88-vdW is close kin to rev-vdW-DF2, so their agreement shows little. RPBE has no dispersion, so it binds large fragments too weakly, to the slab and to each other. A star marks what is adsorbed. Energies are electronic, with no zero-point energy unless they say so. PET-MAD ran with D3 dispersion. The slab is Mo64, with its lowest 32 atoms held, in a cell of 1.12 nm² by 25 Å, with a dipole correction. Its k-mesh is 2×2 shifted for structures and 3×3 for energies, which are extrapolated from a Gaussian smearing of 0.2 eV. Each energy had a search for lower electronic states. rev-vdW-DF2's also tested for a magnet, and the other methods have spin only where it found one. In a bond or a structure the slab's atoms are marked (s) and the layer's (l), and z is from the slab's highest atom under the layer alone. Atoms count as bonded within 1.22 times the sum of their covalent radii plus 0.1 Å, and hollows of different stacking aren't told apart. Wavenumbers are with the slab held still, so by the reduced mass the stretch of a bond to one of its atoms is too low, by up to about half where that atom is much the lighter. The layer is held still too, so the stretch of a heavy atom's bond to one of its light atoms can be several times too low. The layer's copies are spectators, and whatever the equation names is added to them. Every structure has that same count, which stay whole on the slab but are arranged anew, and its energy is taken against the layer alone, as its own search arranged it, which needn't be the lowest way. What is added can squeeze the spectators into the rest of a small cell, which can cost more than on a wide face at this coverage. Only a metal atom that is added, bare or in a complex, may bond to spectators, and not if one of its ligands is their like. Any other bond to one counts as another species, and so as another step. Whether such a layer would form, or last at a process's temperature, isn't tested here.", "the_layer_alone_in_rev-vdW-DF2": {"copies_by_their_bonds": {"P to 2 Mo": 4}}, "known_errors": ["Against 9 binding energies of H, O and small molecules on Ru, Rh and Ir, derived from measurements, the mean absolute error was 0.33 eV (29% of the mean size) in rev-vdW-DF2, 0.49 (43%) in r²SCAN+rVV10, 0.33 (29%) in optB88-vdW and 0.29 (25%) in RPBE. In rev-vdW-DF2, all of them were too strong. RPBE's error is mostly that of NH₃ and two alkanes, which it binds too weakly or not at all. In rev-vdW-DF2, 7 differences between them of over 0.2 eV (0.61 on average) were 25% off, and 100% had the right sign. So rev-vdW-DF2 missed our pass mark (0.2 eV and 25%, with differences under 50% off and 85% right in sign). Trends between faces are barely tested. No measured case had a halogen, a precursor or a large ligand, or was on Mo or a compound.", "That check is of clean faces. Among spectators only two values were checked, water's binding among O on Ru and CO's barrier to burning among O on Rh (with 0.44 of a layer, against the measured 0.5), and the mean absolute error was 0.18 eV (20% of the mean size) in rev-vdW-DF2, 0.33 (37%) in r²SCAN+rVV10, 0.18 (21%) in optB88-vdW and 0.27 (30%) in RPBE. These are too few for a pass.", "A lower arrangement may exist. A fragment that is no step's reactant has seldom had such a start.", "Of 161 random states and tops on covered faces, a search twice as long from another seed found one lower by over 0.1 eV for 29 (18%), by 1.12 eV at most, and only a higher one for 25. It found one for 1 of the 2 that had none.", "In 14 random cases with no spin in the narrower cells, VASP's r²SCAN+rVV10 gave the saddles' heights over their two ends within 0.008 eV of this program's on average (1.0% of their mean size), and 0.04 eV at worst."], "search": "The learned potential PET-MAD relaxed 56 starts, and then 48 changes to the lowest. Another learned potential relaxed the lowest again. DFT relaxed 4 of the proposed structures.", "reaction": "(CH3)3CNH2(g) → (CH3)3CNH2*", "its_energy_eV": {"covered": {"rev-vdW-DF2": -1.72, "r²SCAN+rVV10": -1.84, "optB88-vdW": -1.88, "RPBE": -0.27, "range": "1.61 eV, 113% of their mean size (0.16 eV without RPBE)", "signs": "agree"}, "clean": {"rev-vdW-DF2": -1.34, "r²SCAN+rVV10": -1.49, "optB88-vdW": -1.4, "RPBE": -0.36}}, "rise_from_the_clean_face_eV": {"rev-vdW-DF2": -0.38, "r²SCAN+rVV10": -0.35, "optB88-vdW": -0.48, "RPBE": 0.09, "range": "0.57 eV, 175% of their mean size (0.13 eV without RPBE)", "signs": "differ, but only by RPBE's"}, "in_rev-vdW-DF2": {"bonded": "N to 1 Mo", "bonded_on_the_clean_face": "N to 1 Mo", "bonds_to_the_slab_Å": {"N14–Mo(s)": [2.31]}, "own_bonds_Å": {"C1–C5": 1.53, "C5–C6": 1.54, "C5–C10": 1.52, "C5–N14": 1.52}, "bader_charge_e": 0.14, "bader_charges_e": {"C1": -0.01, "C5": 0.31, "C6": 0.01, "C10": 0.02, "N14": -1.03}, "work_function_eV": {"the_layer_alone": 5.43, "with_it": 4.8}, "wavenumbers_cm-1": "61 82 96 126 149 199 243 287 312 339 386 404 438 503 564 729 847 898 920 931 974 1008 1095 1115 1153 1242 1296 1321 1353 1375 1393 1400 1425 1434 1450 1456 1557 2649 2815 2947 2982 2985 3015 3027 3033 3042 3301 3369", "to_the_nearest_spectators_Å": ["H15–F(l) 2.13", "H2–F(l) 2.47", "H11–F(l) 2.64"], "structure_Å": "C1 0.00 0.00 2.97; H2 0.96 -0.50 2.77; H3 0.17 0.75 3.75; H4 -0.34 0.60 2.08; C5 -1.09 -0.98 3.37; C6 -0.77 -1.57 4.76; H7 -1.53 -2.32 5.04; H8 0.21 -2.05 4.77; H9 -0.78 -0.78 5.52; C10 -2.46 -0.31 3.39; H11 -2.46 0.53 4.10; H12 -2.72 0.10 2.40; H13 -3.26 -1.01 3.67; N14 -1.15 -2.13 2.39; H15 -0.31 -2.71 2.55; H16 -1.93 -2.73 2.68; Mo(s) -1.36 -2.11 0.09; F(l) 1.77 -2.89 2.98; F(l) 3.31 -0.06 3.41; F(l) -3.96 2.55 3.30"}, "run_times": ["a search for a fragment's layers with the learned potential PET-MAD (100 atoms): 1,724 s on 16 vCPUs (AMD EPYC).", "anneals by molecular dynamics, and relaxations with a learned potential, and not DFT (80 atoms): 136 s on one shared H100.", "relaxations with a learned potential, and not DFT, 2 runs (80 to 96 atoms): 2 s each on one shared H100.", "rev-vdW-DF2 relaxation of a slab in our DFT code, 8 runs (80 to 96 atoms): 126 to 395 s each on 16 vCPUs (AMD EPYC).", "rev-vdW-DF2 single point on a slab in our DFT code, with a search for lower electronic states, 4 runs (80 to 96 atoms): 33 to 426 s each on 16 vCPUs (AMD EPYC).", "a search for a fragment's poses with the learned potential PET-MAD (80 atoms): 191 s on 16 vCPUs (AMD EPYC).", "a search for a fragment's poses among spectators with the learned potential PET-MAD (96 atoms): 427 s on 16 vCPUs (AMD EPYC).", "r²SCAN+rVV10 single point on a slab in our DFT code, with a search for lower electronic states, 2 runs (80 to 96 atoms): 241 to 260 s each on 16 vCPUs (AMD EPYC).", "optB88-vdW single point on a slab in our DFT code, with a search for lower electronic states, 2 runs (80 to 96 atoms): 58 to 75 s each on 16 vCPUs (AMD EPYC).", "RPBE single point on a slab in our DFT code, with a search for lower electronic states, 2 runs (80 to 96 atoms): 62 to 65 s each on 16 vCPUs (AMD EPYC).", "rev-vdW-DF2 force constants of an adsorbate by finite differences in our DFT code, 3 runs (96 atoms): 646 to 749 s each on 16 vCPUs (AMD EPYC)."]}